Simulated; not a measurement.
{"series": "The ions of WOₙI, in the gas", "what_changes": "the number of O ligands, n", "about": "These values are gathered from the members' own records, and the series may have further members that aren't given here. A pair of members is compared in the methods that have both. The methods disagree on it if two put it in opposite orders, each by more than any stated margin, and it's otherwise too close to tell if one is within that margin. Signs are counted likewise. A percentage is null where the mean size is within the margin. Agreement between methods doesn't show that they're right.", "quantities": [{"quantity": "the vertical ionisation energy, in eV", "methods_and_checks": ["Single points in PySCF, in a triple-zeta basis with diffuse functions (quadruple zeta for CCSD(T)), on ωB97X-D3(BJ) structures, with a shared spin–orbit shift and, unless the value is vertical, zero-point energy. A member may never have been made. The check that follows covers only the members that are marked as within it. On 24 measured vertical ionisation energies of transition metals' compounds (d⁰ and d¹⁰ halides and oxides, metallocenes and two carbonyls), ωB97M-V is off by a mean of 0.22 eV (2.3%), which passes the limit of 5% that was set beforehand, as do its trends."], "members": [{"member": "WI", "note": "The spin–orbit shift, which is only rough for a transition metal's ions, is 0.22 eV for this value.", "ωB97M-V": 7.71, "PBE0-D3(BJ)": 7.69, "r²SCAN-D4": 7.67, "B2GP-PLYP-D3(BJ)": 7.56, "CCSD(T)": 7.59}, {"member": "WOI", "ωB97M-V": 8.66, "PBE0-D3(BJ)": 8.64, "r²SCAN-D4": 8.6, "B2GP-PLYP-D3(BJ)": 8.48, "CCSD(T)": 8.54}, {"member": "WO2I", "ωB97M-V": 9.66, "PBE0-D3(BJ)": 9.58, "r²SCAN-D4": 9.52, "B2GP-PLYP-D3(BJ)": 9.27, "CCSD(T)": 9.4}], "agreement": {"margin": 0.05, "all methods": {"on_each_member's_sign": {"agree": 3, "disagree": 0}, "on_each_pair's_order": {"agree": 3, "disagree": 0}}, "PBE0-D3(BJ) against ωB97M-V": {"on_each_member's_sign": {"agree": 3, "disagree": 0}, "on_each_pair's_order": {"agree": 3, "disagree": 0}, "mean_difference": -0.04, "mean_absolute_difference_as_percent_of_the_mean_size": 0.5, "mean_absolute_difference_in_changes_between_members_as_percent_of_their_mean_size": 3.1}, "r²SCAN-D4 against ωB97M-V": {"on_each_member's_sign": {"agree": 3, "disagree": 0}, "on_each_pair's_order": {"agree": 3, "disagree": 0}, "mean_difference": -0.08, "mean_absolute_difference_as_percent_of_the_mean_size": 0.9, "mean_absolute_difference_in_changes_between_members_as_percent_of_their_mean_size": 5.1}, "B2GP-PLYP-D3(BJ) against ωB97M-V": {"on_each_member's_sign": {"agree": 3, "disagree": 0}, "on_each_pair's_order": {"agree": 3, "disagree": 0}, "mean_difference": -0.24, "mean_absolute_difference_as_percent_of_the_mean_size": 2.8, "mean_absolute_difference_in_changes_between_members_as_percent_of_their_mean_size": 12.3}, "CCSD(T) against ωB97M-V": {"on_each_member's_sign": {"agree": 3, "disagree": 0}, "on_each_pair's_order": {"agree": 3, "disagree": 0}, "mean_difference": -0.167, "mean_absolute_difference_as_percent_of_the_mean_size": 1.9, "mean_absolute_difference_in_changes_between_members_as_percent_of_their_mean_size": 7.2}}}, {"quantity": "the adiabatic ionisation energy, in eV", "methods_and_checks": ["Single points in PySCF, in a triple-zeta basis with diffuse functions (quadruple zeta for CCSD(T)), on ωB97X-D3(BJ) structures, with a shared spin–orbit shift and, unless the value is vertical, zero-point energy. A member may never have been made. Each ion has the lowest form that any start reached. Other isomers weren't searched for, and may lie lower. The check that follows covers only the members that are marked as within it. On 23 measured adiabatic ionisation energies of transition metals' compounds (small oxides, carbonyls, Cp compounds and three monofluorides), ωB97M-V is off by a mean of 0.22 eV (2.9%), which passes the limit of 5% that was set beforehand, as do its trends."], "members": [{"member": "WI", "note": "The spin–orbit shift, which is only rough for a transition metal's ions, is 0.22 eV for this value.", "ωB97M-V": 7.64, "PBE0-D3(BJ)": 7.63, "r²SCAN-D4": 7.63, "B2GP-PLYP-D3(BJ)": 7.5, "CCSD(T)": 7.55}, {"member": "WOI", "ωB97M-V": 8.24, "PBE0-D3(BJ)": 8.18, "r²SCAN-D4": 8.13, "B2GP-PLYP-D3(BJ)": 8.02, "CCSD(T)": 8.16}, {"member": "WO2I", "ωB97M-V": 9.23, "PBE0-D3(BJ)": 9.07, "r²SCAN-D4": 9.02, "B2GP-PLYP-D3(BJ)": 8.84, "CCSD(T)": 9.01}], "agreement": {"margin": 0.05, "all methods": {"on_each_member's_sign": {"agree": 3, "disagree": 0}, "on_each_pair's_order": {"agree": 3, "disagree": 0}}, "PBE0-D3(BJ) against ωB97M-V": {"on_each_member's_sign": {"agree": 3, "disagree": 0}, "on_each_pair's_order": {"agree": 3, "disagree": 0}, "mean_difference": -0.0767, "mean_absolute_difference_as_percent_of_the_mean_size": 0.9, "mean_absolute_difference_in_changes_between_members_as_percent_of_their_mean_size": 9.4}, "r²SCAN-D4 against ωB97M-V": {"on_each_member's_sign": {"agree": 3, "disagree": 0}, "on_each_pair's_order": {"agree": 3, "disagree": 0}, "mean_difference": -0.11, "mean_absolute_difference_as_percent_of_the_mean_size": 1.3, "mean_absolute_difference_in_changes_between_members_as_percent_of_their_mean_size": 12.6}, "B2GP-PLYP-D3(BJ) against ωB97M-V": {"on_each_member's_sign": {"agree": 3, "disagree": 0}, "on_each_pair's_order": {"agree": 3, "disagree": 0}, "mean_difference": -0.25, "mean_absolute_difference_as_percent_of_the_mean_size": 3.0, "mean_absolute_difference_in_changes_between_members_as_percent_of_their_mean_size": 15.7}, "CCSD(T) against ωB97M-V": {"on_each_member's_sign": {"agree": 3, "disagree": 0}, "on_each_pair's_order": {"agree": 3, "disagree": 0}, "mean_difference": -0.13, "mean_absolute_difference_as_percent_of_the_mean_size": 1.6, "mean_absolute_difference_in_changes_between_members_as_percent_of_their_mean_size": 8.8}}}, {"quantity": "the adiabatic electron affinity, in eV", "methods_and_checks": ["Single points in PySCF, in a triple-zeta basis with diffuse functions (quadruple zeta for CCSD(T)), on ωB97X-D3(BJ) structures, with a shared spin–orbit shift and, unless the value is vertical, zero-point energy. A member may never have been made. Each ion has the lowest form that any start reached. Other isomers weren't searched for, and may lie lower. The check that follows covers only the members that are marked as within it. On 36 measured adiabatic electron affinities of transition metals' compounds (mostly oxides and carbonyls, with only two halides), ωB97M-V is off by a mean of 0.20 eV (9.8%), which passes the limit of 12% that was set beforehand, as do its trends."], "members": [{"member": "WI", "note": "The methods disagree on the spin of WI⁻: the septet is lower in PBE0-D3(BJ) and r²SCAN-D4, by up to 0.22 eV. The relaxed WI⁻ is taken as the quintet in every method. The spin–orbit shift, which is only rough for a transition metal's ions, is 0.26 eV for this value.", "ωB97M-V": 1.81, "PBE0-D3(BJ)": 1.47, "r²SCAN-D4": 1.41, "B2GP-PLYP-D3(BJ)": 1.63, "CCSD(T)": 1.77}, {"member": "WOI", "note": "The methods disagree on the spin of WOI⁻: the singlet is lower in r²SCAN-D4, by up to 0.04 eV. The relaxed WOI⁻ is taken as the triplet in every method.", "ωB97M-V": 2.01, "PBE0-D3(BJ)": 1.7, "r²SCAN-D4": 1.56, "B2GP-PLYP-D3(BJ)": 1.88, "CCSD(T)": 1.93}, {"member": "WO2I", "note": "In ωB97M-V, WO2I⁻ is a mixture of spins (⟨S²⟩ is 0.21, against 0.00 for a pure singlet), and no energy is corrected for that.", "ωB97M-V": 2.66, "PBE0-D3(BJ)": 2.48, "r²SCAN-D4": 2.43, "B2GP-PLYP-D3(BJ)": 2.4, "CCSD(T)": 2.62}], "agreement": {"margin": 0.05, "all methods": {"on_each_member's_sign": {"agree": 3, "disagree": 0}, "on_each_pair's_order": {"agree": 3, "disagree": 0}}, "PBE0-D3(BJ) against ωB97M-V": {"on_each_member's_sign": {"agree": 3, "disagree": 0}, "on_each_pair's_order": {"agree": 3, "disagree": 0}, "mean_difference": -0.277, "mean_absolute_difference_as_percent_of_the_mean_size": 12.8, "mean_absolute_difference_in_changes_between_members_as_percent_of_their_mean_size": 18.8}, "r²SCAN-D4 against ωB97M-V": {"on_each_member's_sign": {"agree": 3, "disagree": 0}, "on_each_pair's_order": {"agree": 3, "disagree": 0}, "mean_difference": -0.36, "mean_absolute_difference_as_percent_of_the_mean_size": 16.7, "mean_absolute_difference_in_changes_between_members_as_percent_of_their_mean_size": 25.9}, "B2GP-PLYP-D3(BJ) against ωB97M-V": {"on_each_member's_sign": {"agree": 3, "disagree": 0}, "on_each_pair's_order": {"agree": 3, "disagree": 0}, "mean_difference": -0.19, "mean_absolute_difference_as_percent_of_the_mean_size": 8.8, "mean_absolute_difference_in_changes_between_members_as_percent_of_their_mean_size": 15.3}, "CCSD(T) against ωB97M-V": {"on_each_member's_sign": {"agree": 3, "disagree": 0}, "on_each_pair's_order": {"agree": 3, "disagree": 0}, "mean_difference": -0.0533, "mean_absolute_difference_as_percent_of_the_mean_size": 2.5, "mean_absolute_difference_in_changes_between_members_as_percent_of_their_mean_size": 4.7}}}, {"quantity": "the peak of the total cross section for ionisation by electrons, in Å²", "methods_and_checks": ["The binary-encounter-Bethe (BEB) model, on PySCF's Hartree–Fock orbitals with its threshold moved to DFT's ionisation energy, or on G₀W₀'s levels from ωB97X-D3(BJ). Both have core potentials beyond Ne. On 1 measured peak cross section of a transition metal's compound, BEB on Hartree–Fock's levels is off by 0.30 Å² (2.0%), but that is too few to judge."], "members": [{"member": "WI", "BEB on Hartree–Fock's levels": 12.1, "BEB on G₀W₀'s levels": 13.2}, {"member": "WOI", "BEB on Hartree–Fock's levels": 10.7, "BEB on G₀W₀'s levels": 12.2}, {"member": "WO2I", "BEB on Hartree–Fock's levels": 10.8, "BEB on G₀W₀'s levels": 12.5}], "agreement": {"BEB on G₀W₀'s levels against BEB on Hartree–Fock's levels": {"on_each_member's_sign": {"agree": 3, "disagree": 0}, "on_each_pair's_order": {"agree": 3, "disagree": 0}, "mean_difference": 1.43, "mean_absolute_difference_as_percent_of_the_mean_size": 12.8, "mean_absolute_difference_in_changes_between_members_as_percent_of_their_mean_size": 42.9}}}, {"quantity": "the mean static electronic polarisability, in Å³", "methods_and_checks": ["ωB97M-V without its VV10 term, in PySCF, with all electrons in x2c-TZVPPall and diffuse functions. The polarisability is the electronic part alone, from the dipole in small static fields. The check that follows covers only the members that are marked as within it. On 16 measured polarisabilities (of hydrides, halides, three metallocenes and OsO4), ωB97M-V is off by a mean of 0.31 Å³ (3.6%), which passes the limit of 6% that was set beforehand, as do its trends."], "members": [{"member": "WI", "ωB97M-V": 13.8}, {"member": "WOI", "ωB97M-V": 12.1}, {"member": "WO2I", "ωB97M-V": 11.6}]}]}